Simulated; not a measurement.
{"formula": "SnGe(PO4)2", "space_group": "C2/m", "property": "phonon spectrum", "method": {"name": "harmonic phonons by finite displacements in r²SCAN", "program": "Our DFT code for the forces and phonopy 4.13 for the interpolation, with our own scripts for the force constants and sums", "known_error": "In our tests of r²SCAN, 11 of 136 crystals with a measured structure had an imaginary mode, and in 7 crystals whose lowest mode was at 20i to 73i cm⁻¹, VASP's lay within 9 cm⁻¹ of it."}, "notes": ["The force constants are from frozen waves at 6 distinct wavevectors, on a superlattice that is at least 9 Å across.", "The LO–TO splitting is from Born charges and ε∞ found by perturbation theory in our DFT code with r²SCAN.", "The optical frequencies at Γ are without the shift of the longitudinal modes.", "The zone's boundary is listed only where a wave doubles the cell.", "The dispersion's lines are in the reciprocal axes of the conventional cell, and run from Γ up to the wave that doubles the primitive cell. A point with * is interpolated, which is least sure for the lowest branches, and can make a real mode imaginary. At ζ = 0 the longitudinal modes have their shift for that direction. On a superlattice under 10 Å across, a low mode with * can be off by half or more, as one was in our test of HfVGe.", "A negative frequency is an imaginary one.", "Wavevectors q are in the reciprocal axes of the conventional cell.", "The values leave out spin–orbit coupling.", "The remaining notes are on the crystal's structure and ground state.", "The gap in r²SCAN is typically 20 to 30% too narrow, by our tests."], "caution": "Some of these results are doubtful; see the notes after them.", "values": {"has_imaginary_modes": true, "most_imaginary_frequency_cm-1": -85, "most_imaginary_at": "q = (1/2, 1/2, 0)", "highest_frequency_cm-1": 1208, "optical_frequencies_at_gamma_cm-1": [-79, -29, 86, 112, 152, 186, 187, 213, 224, 258, 293, 294, 302, 389, 404, 418, 444, 473, 495, 532, 538, 554, 557, 657, 665, 914, 942, 971, 977, 1043, 1055, 1115, 1190], "highest_longitudinal_frequency_at_gamma_cm-1": 1202, "frequencies_at_zone_boundary_cm-1": {"q = (1/2, 1/2, 0)": [-85, 10, 40, 93, 126, 147, 166, 173, 216, 243, 252, 264, 275, 298, 314, 315, 344, 378, 400, 433, 478, 496, 532, 553, 571, 575, 648, 668, 941, 961, 982, 1000, 1057, 1104, 1127, 1173], "q = (1/2, 1/2, 1/2)": [-70, 54, 69, 83, 132, 151, 155, 189, 191, 240, 253, 271, 279, 300, 304, 316, 341, 387, 390, 441, 486, 490, 527, 551, 555, 593, 646, 671, 940, 960, 993, 998, 1066, 1069, 1142, 1168], "q = (0, 0, 1/2)": [-50, -39, 54, 67, 82, 106, 126, 165, 169, 182, 214, 234, 266, 286, 302, 319, 374, 417, 436, 468, 480, 485, 536, 537, 551, 565, 661, 696, 912, 945, 967, 982, 1040, 1063, 1179, 1208], "q = (1, 0, 1/2)": [-48, -29, 95, 100, 115, 119, 141, 169, 204, 208, 245, 254, 284, 289, 310, 325, 331, 377, 412, 431, 474, 517, 536, 539, 563, 573, 634, 694, 918, 951, 992, 1002, 1063, 1103, 1135, 1161], "q = (1, 0, 0)": [-47, -33, 63, 76, 110, 113, 164, 177, 182, 205, 243, 279, 284, 287, 300, 330, 335, 372, 432, 438, 439, 513, 539, 544, 561, 565, 653, 685, 920, 948, 992, 1003, 1059, 1106, 1131, 1175]}, "dispersion_cm-1": {"(ζ, 0, 0)": {"ζ = 0": [-29, 0, 0, 0, 56, 90, 112, 152, 186, 211, 213, 224, 258, 293, 294, 331, 389, 404, 444, 445, 473, 495, 538, 554, 557, 559, 659, 665, 914, 942, 971, 997, 1043, 1103, 1162, 1190], "ζ = 1/2*": [-29, -15, 57, 69, 89, 97, 114, 172, 174, 215, 232, 251, 271, 287, 313, 325, 361, 370, 419, 455, 473, 506, 535, 540, 558, 570, 651, 681, 916, 947, 988, 997, 1047, 1106, 1150, 1178], "ζ = 1": [-47, -33, 63, 76, 110, 113, 164, 177, 182, 205, 243, 279, 284, 287, 300, 330, 335, 372, 432, 438, 439, 513, 539, 544, 561, 565, 653, 685, 920, 948, 992, 1003, 1059, 1106, 1131, 1175]}, "(0, ζ, 0)": {"ζ = 0": [-79, 0, 0, 0, 68, 86, 112, 155, 186, 187, 213, 224, 260, 294, 302, 389, 394, 404, 418, 444, 475, 495, 532, 538, 554, 569, 657, 665, 914, 971, 977, 1043, 1055, 1086, 1115, 1190], "ζ = 1/2*": [-68, 11, 41, 82, 136, 145, 191, 201, 204, 213, 245, 260, 265, 299, 313, 320, 359, 382, 416, 417, 473, 498, 520, 554, 569, 581, 646, 668, 954, 957, 982, 1019, 1045, 1102, 1121, 1171], "ζ = 1": [-47, -33, 63, 76, 110, 113, 164, 177, 182, 205, 243, 279, 284, 287, 300, 330, 335, 372, 432, 438, 439, 513, 539, 544, 561, 565, 653, 685, 920, 948, 992, 1003, 1059, 1106, 1131, 1175]}, "(0, 0, ζ)": {"ζ = 0": [-58, -29, 0, 0, 0, 112, 152, 182, 186, 190, 213, 224, 258, 293, 294, 317, 389, 405, 444, 462, 473, 495, 536, 538, 554, 557, 665, 693, 914, 942, 971, 978, 1043, 1057, 1190, 1198], "ζ = 1/4*": [-53, -32, 34, 42, 64, 98, 154, 160, 179, 198, 206, 228, 263, 290, 298, 318, 381, 411, 440, 465, 475, 491, 536, 538, 552, 562, 663, 695, 913, 944, 969, 980, 1041, 1060, 1183, 1204], "ζ = 1/2": [-50, -39, 54, 67, 82, 106, 126, 165, 169, 182, 214, 234, 266, 286, 302, 319, 374, 417, 436, 468, 480, 485, 536, 537, 551, 565, 661, 696, 912, 945, 967, 982, 1040, 1063, 1179, 1208]}}, "density_of_states": {"bin_width_cm-1": 100, "percent_of_modes": [8, 13, 14, 11, 10, 12, 6, 0, 0, 10, 6, 6, 0], "percent_imaginary": 3.4}, "mean_frequency_cm-1": null, "zero_point_energy_meV_per_atom": null, "vibrational_entropy_J_per_K_mol_atoms": null, "isochoric_heat_capacity_J_per_K_mol_atoms": null}, "structure": {"cell": {"a": 7.846, "b": 5.111, "c": 7.329, "beta": 93.12}, "sites": [["Sn", "2a", 0, 0, 0], ["Ge", "2c", 0, 0, 0.5], ["P", "4i", 0.3641, 0, 0.707], ["O", "4i", 0.231, 0, 0.5475], ["O", "4i", 0.301, 0, 0.8976], ["O", "8j", 0.0214, 0.2528, 0.3136]], "relaxed_in": "r²SCAN", "starting_structure": "a calculated one from the Open Quantum Materials Database"}, "ground_state": {"method": "r²SCAN", "program": "our DFT code", "energy_above_hull_meV_per_atom": 37, "magnetic_order": "none"}, "notes_on_the_results": {"notes": ["There are imaginary modes at 6 of the 6 wavevectors that were calculated. The lowest calculated mode is 85i cm⁻¹ at q = (1/2, 1/2, 0). It has 76% of its kinetic energy on Sn and 21% on O. Sn moves furthest. So the crystal would distort at 0 K, unless zero-point motion prevents it. Heat can make such a structure stable, which harmonic phonons can't show.", "The sums over the modes don't count as values, since they need every mode to be real. With every imaginary mode, which is 3.4% of all, taken as a real one of the same size, the sums over the zone give a mean frequency of 482 cm⁻¹, a zero-point energy of 89.6 meV per atom, and at 298 K an entropy of 18.3 and a heat capacity of 16.4 J/(K·mol of atoms). The lowest gap in the spectrum runs from 593 to 634 cm⁻¹."]}, "run_times": {"this_property": ["Our DFT code, r²SCAN single point, 101 runs: from 9 s (12 atoms, 72 k-points) to 28 s (24 atoms, 36 k-points) on 4 vCPUs (AMD EPYC), summing to 36 min.", "Our DFT code, r²SCAN DFPT permittivity and Born charges with their ground state (12 atoms, 64 k-points, further k-points of its own for the field's response): 13 s on 16 vCPUs (AMD EPYC).", "phonopy, phonon spectrum and thermal properties from given force constants (12 atoms): 4 s on 4 vCPUs (AMD EPYC).", "phonopy, phonon density of states from given force constants (12 atoms): 2 s on 4 vCPUs (AMD EPYC).", "phonopy, phonon dispersion from given force constants (12 atoms): 1 s on 4 vCPUs (AMD EPYC).", "Together these used 2.5 vCPU-hours."]}}